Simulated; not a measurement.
{"series": "Capture at the levels of N_i in wurtzite GaN", "what_changes": "the charge", "about": "These values are gathered from the members' own records, and the series may have further members that aren't given here. A pair of members is compared in the methods that have both. The methods disagree on it if two put it in opposite orders, each by more than any stated margin, and it's otherwise too close to tell if one is within that margin. Signs are counted likewise. A percentage is null where the mean size is within the margin. Agreement between methods doesn't show that they're right.", "quantities": [{"quantity": "the level above the valence band, in eV", "methods_and_checks": ["DFT, in supercells of 120 to 224 sites, with the screened hybrid HSE06, r²SCAN with 1/ε∞ of exact exchange (DD-r²SCAN), the middle-range hybrid HISS and plain r²SCAN. Each has its own band edges and its own curves, along the line between the two charges' minima. A small v is a vacancy. HSE06's levels passed their lab check, missing 55 measured ones, mostly in Si, Ge and GaN, by 0.13 eV on average (10% of the gap), while HISS's and r²SCAN's failed it. HSE06's differences within a host missed by 0.14 eV, nearly their own mean size, its only three in oxides were about 0.4 eV too shallow, and no gate oxide or silicon nitride was checked."], "members": [{"member": "(+2/+1)", "note": "It's outside the gap in r²SCAN.", "HSE06": 0.34, "DD-r²SCAN": 0.44, "HISS": 0.55, "r²SCAN": -0.15}, {"member": "(+1/0)", "DD-r²SCAN": 2.28, "HISS": 2.39, "r²SCAN": 1.49}, {"member": "(0/-1)", "HSE06": 2.6, "DD-r²SCAN": 2.87, "HISS": 3.02, "r²SCAN": 2.05}]}, {"quantity": "the mean of the two charges' relaxation energies, in eV", "methods_and_checks": ["DFT, in supercells of 120 to 224 sites, with the screened hybrid HSE06, r²SCAN with 1/ε∞ of exact exchange (DD-r²SCAN), the middle-range hybrid HISS and plain r²SCAN. Each has its own band edges and its own curves, along the line between the two charges' minima. A small v is a vacancy. These missed their lab check: 20 in HSE06, mostly in GaN, were too large by 0.17 eV on average (53% of their mean), as an offset and not a factor, though changes within a host were good to 28%."], "members": [{"member": "(+2/+1)", "note": "r²SCAN's rests on an extended curve.", "HSE06": 0.98, "DD-r²SCAN": 0.99, "HISS": 1.17, "r²SCAN": 0.72}, {"member": "(+1/0)", "HSE06": 0.95, "DD-r²SCAN": 0.97, "HISS": 0.99, "r²SCAN": 0.88}, {"member": "(0/-1)", "HSE06": 0.72, "DD-r²SCAN": 0.74, "HISS": 0.78, "r²SCAN": 0.67}], "agreement": {"margin": 0.03, "all methods": {"on_each_member's_sign": {"agree": 3, "disagree": 0}}, "DD-r²SCAN against HSE06": {"on_each_member's_sign": {"agree": 3, "disagree": 0}, "on_each_pair's_order": {"disagree": 0}, "mean_difference": 0.0167, "mean_absolute_difference_as_percent_of_the_mean_size": 1.9, "mean_absolute_difference_in_changes_between_members_as_percent_of_their_mean_size": 3.8}, "HISS against HSE06": {"on_each_member's_sign": {"agree": 3, "disagree": 0}, "on_each_pair's_order": {"disagree": 0}, "mean_difference": 0.0967, "mean_absolute_difference_as_percent_of_the_mean_size": 10.9, "mean_absolute_difference_in_changes_between_members_as_percent_of_their_mean_size": 57.7}, "r²SCAN against HSE06": {"on_each_member's_sign": {"agree": 3, "disagree": 0}, "on_each_pair's_order": {"disagree": 0}, "mean_difference": -0.127, "mean_absolute_difference_as_percent_of_the_mean_size": 14.3, "mean_absolute_difference_in_changes_between_members_as_percent_of_their_mean_size": 80.8}}}, {"quantity": "the classical barrier to capturing an electron, in eV, where the level is in the gap and the curves give one under 2.5", "methods_and_checks": ["DFT, in supercells of 120 to 224 sites, with the screened hybrid HSE06, r²SCAN with 1/ε∞ of exact exchange (DD-r²SCAN), the middle-range hybrid HISS and plain r²SCAN. Each has its own band edges and its own curves, along the line between the two charges' minima. A small v is a vacancy. These missed their lab check: half of 16 in HSE06 were 0.12 to 2.3 eV where the measured activation energy is under 0.09, so a high one doesn't show that the real capture is slow."], "members": [{"member": "(+2/+1)", "note": "DD-r²SCAN's and HISS's rest on an extended curve."}, {"member": "(+1/0)", "note": "HSE06's and r²SCAN's rest on an extended curve.", "HSE06": 0.04, "r²SCAN": 0.0}, {"member": "(0/-1)", "HSE06": 0.0, "DD-r²SCAN": 0.0, "HISS": 0.02, "r²SCAN": 0.05}]}, {"quantity": "the classical barrier to capturing a hole, in eV, where the level is in the gap and the curves give one under 2.5", "methods_and_checks": ["DFT, in supercells of 120 to 224 sites, with the screened hybrid HSE06, r²SCAN with 1/ε∞ of exact exchange (DD-r²SCAN), the middle-range hybrid HISS and plain r²SCAN. Each has its own band edges and its own curves, along the line between the two charges' minima. A small v is a vacancy. These missed their lab check: half of 16 in HSE06 were 0.12 to 2.3 eV where the measured activation energy is under 0.09, so a high one doesn't show that the real capture is slow."], "members": [{"member": "(+2/+1)", "DD-r²SCAN": 0.07, "HISS": 0.07}, {"member": "(+1/0)", "note": "HSE06's, DD-r²SCAN's and r²SCAN's rest on an extended curve.", "r²SCAN": 0.08}, {"member": "(0/-1)"}]}]}